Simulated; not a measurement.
{"formula": "Cs2CdGe3S8", "space_group": "P2_12_12_1", "property": "relaxed structure and ground state", "method": {"name": "r²SCAN+rVV10", "program": "dft", "in_general": "The crystal is relaxed with density functional theory in a plane-wave PAW code, using r²SCAN+rVV10, with spin. That is r²SCAN, a meta-GGA functional, with the nonlocal rVV10 term for dispersion forces. DFT starts from a learned potential's guess (PET-MAD or PET-OMat) where that lies near the starting structure, and from the starting structure too where the guess goes far. A few collinear magnetic orders are tried wherever a moment survives, and the relaxation keeps the starting symmetry unless such an order lowers it. All this is at 0 K, for perfectly ordered crystals, without zero-point energy, spin–orbit coupling or a Hubbard U."}, "structure": {"cell": {"a": 7.422, "b": 12.317, "c": 17.122}, "sites": [["Cs", "4a", 0.2314, 0.1901, 0.3485], ["Cs", "4a", 0.2466, 0.1273, 0.9469], ["Cd", "4a", 0.026, 1, 0.6527], ["Ge", "4a", 0.0258, 0.5291, 0.3455], ["Ge", "4a", 0.2339, 0.5503, 0.6762], ["Ge", "4a", 0.2398, 0.5582, 0.017], ["S", "4a", 0.0025, 0.1216, 0.7713], ["S", "4a", 0.0056, 0.4186, 0.2383], ["S", "4a", 0.0088, 0.1201, 0.5319], ["S", "4a", 0.0095, 0.4094, 0.4477], ["S", "4a", 0.2137, 0.1309, 0.1506], ["S", "4a", 0.2153, 0.3744, 0.6377], ["S", "4a", 0.2317, 0.382, 0.0539], ["S", "4a", 0.2369, 0.3696, 0.8428]], "relaxed_in": "r²SCAN+rVV10", "starting_structure": "a measured one from the Crystallography Open Database", "before_relaxation": {"space_group": "P2_12_12_1", "cell": {"a": 7.419, "b": 12.51, "c": 17.084}, "sites": [["Cs", "4a", 0.231, 0.1928, 0.3487], ["Cs", "4a", 0.2479, 0.1322, 0.9452], ["Cd", "4a", 0.0298, 0.9992, 0.6518], ["Ge", "4a", 0.029, 0.5297, 0.3461], ["Ge", "4a", 0.2315, 0.5481, 0.6774], ["Ge", "4a", 0.239, 0.5552, 0.0172], ["S", "4a", 0.0041, 0.1182, 0.7701], ["S", "4a", 0.009, 0.4218, 0.2393], ["S", "4a", 0.0097, 0.1158, 0.5307], ["S", "4a", 0.0124, 0.4124, 0.448], ["S", "4a", 0.2104, 0.1294, 0.15], ["S", "4a", 0.2138, 0.3768, 0.6371], ["S", "4a", 0.2323, 0.3833, 0.056], ["S", "4a", 0.2336, 0.3716, 0.8437]]}}, "values": {"volume_Å3_per_atom": 27.95, "density_g_per_cm3": 3.62, "formation_energy_eV_per_atom": -0.838, "cohesive_energy_eV_per_atom": 3.67, "band_gap_eV": 2.69, "least_direct_gap_eV": 2.69, "magnetic_order": "none"}, "measured": ["Measured at an unlisted temperature: a = 7.419 Å, b = 12.510 Å and c = 17.084 Å (Morris et al., Chemistry of Materials, 2013; COD 4001809). The relaxed volume is 1.3% smaller. In the measured cell, the relaxed fractional coordinates put every atom within 0.07 Å of its measured place."], "notes_on_the_results": {"notes": ["Relaxed Cs₂CdGe₃S₈: space group P2_12_12_1, 56 atoms in the primitive cell, 27.95 Å³ per atom, 3.62 g/cm³", "Neighbours: Cs1 has 10 S at 3.47 to 4.24 Å and 5 Ge at 4.24 to 4.49 Å [1 more S at 4.52 Å]. Cs2 has 9 S at 3.48 to 3.83 Å. Cd has 4 S (1 at 2.52, 2 at 2.53 and 1 at 2.55 Å) [CdS₄ tetrahedron, angles 101 to 116°]. Ge1, Ge2 and Ge3 have 4 S at 2.16 to 2.29 Å [GeS₄ tetrahedron, angles 95 to 117°]. S1 and S5 have 1 Ge at 2.16 to 2.18 Å, 1 Cd at 2.52 to 2.53 Å (Ge–S–Cd 99 to 105°) and 2 Cs at 3.47 to 3.69 Å. S2 and S7 have 2 Ge at 2.24 to 2.29 Å (84 to 103° apart) and 3 Cs at 3.60 to 4.06 Å. S3 has 1 Ge at 2.16 Å, 1 Cd at 2.55 Å (Ge–S–Cd 99°) and 3 Cs (1 at 3.65, 1 at 3.73 and 1 at 3.83 Å). S4 has 2 Ge at 2.24 and 2.29 Å (104° apart) and 3 Cs (1 at 3.59, 1 at 3.75 and 1 at 4.24 Å). S6 has 2 Ge at 2.25 and 2.27 Å (85° apart) and 2 Cs at 3.69 and 3.92 Å. S8 has 1 Ge at 2.16 Å, 1 Cd at 2.53 Å (Ge–S–Cd 105°) and 1 Cs at 3.48 Å. The shortest Ge–Ge distance is 3.04 Å and Cd–Ge 3.56 Å.", "Formation energy: −0.838 eV per atom, from bcc Cs (space group Im-3m), hcp Cd (space group P6_3/mmc), Ge (space group Fd-3m) and orthorhombic S₈ (space group Fddd).", "Magnetism: no moments survive from a start with parallel spins.", "Band gap (r²SCAN+rVV10): 2.69 eV, direct, at a point near k = (0, 0.22, 0). Here k is in the reciprocal axes of the conventional cell."]}, "run_times": {"this_calculation": ["The learned potential PET-MAD, first guess at the structure, which DFT may not use (56 atoms): 31 s on 4 vCPUs (Intel Xeon).", "r²SCAN+rVV10 single point, 2 runs (56 atoms): 37 s (8 k-points, spin-polarised) and 38 s (45 k-points) on 16 vCPUs (AMD EPYC).", "r²SCAN+rVV10 relaxation (56 atoms, 8 k-points, 7 steps): 42 s on 16 vCPUs (AMD EPYC).", "r²SCAN+rVV10 single point with band energies, 2 runs (56 atoms, 8 k-points): 39 s (bands at 15 k-points) and 66 s (bands at 28 k-points) on 16 vCPUs (AMD EPYC).", "Together these used 61 vCPU-minutes."]}}